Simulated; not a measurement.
{"guest": "Zn", "face": "C54-TiSi₂(111)", "about": "Zn in place of Ti, from the face inwards. That bears on whether it gathers at the face of a growing film of TiSi2, or is buried in it. The face was cut from the crystal with a = 4.81, b = 8.27, c = 8.54 Å, with Si outermost.", "method": "Plane-wave PAW DFT in VASP 6.6.1, with its usual datasets at 450 eV. rev-vdW-DF2 made the structures, from the proposals of the learned potential PET-MAD. RPBE, BEEF-vdW and r²SCAN+rVV10 are single points on those, with all lengths scaled to each one's own lattice. The face is an ideal one, in a small cell with no other defect, and energies are electronic unless they say otherwise. The slab is Ti18Si36, 10.6 Å thick with its lowest 15 atoms held, in a cell of 0.68 nm² by 24.4 Å. Its k-mesh is 3×2 shifted for structures and 5×4 shifted for energies, which are extrapolated from a Gaussian smearing of 0.2 eV, and have a dipole correction. The slab's runs have no spin, and each state was tested for a magnet from one start in rev-vdW-DF2. As the clean slab relaxed, an atom moved by 1.07 Å from the ideal cut. Against rev-vdW-DF2's, lengths are +0.7% in RPBE, -0.1% in BEEF-vdW, -0.4% in r²SCAN+rVV10. The guest is counted from solid Zn, and the atom that it replaces from solid Ti, which needn't be in equilibrium with this compound.", "search": "One Ti atom was replaced in each of 3 of its planes. At each site, PET-MAD relaxed 32 starts up to 1.5 Å off the site, and DFT the lowest one or two that stayed within 2.4 Å of it and left the other atoms on theirs. Any structure in which whole planes of the film had slid was set aside, even if lower, since these values are for the unfaulted film. The guest may be lower between the atoms, on top of the face, or where a neighbour has filled the site, none of which is sought here, and nor is any barrier.", "known_errors": ["Our check against measurements, mostly quoted ones, had only lone atoms in pure metals, with no halogen and only two on a lattice site. It added the interstitials' zero-point energies. For the deepest H's energy against the enthalpy of solution in the bulk, in 14 cases (H), rev-vdW-DF2 was off by a mean 0.11 eV (24% of their mean size), and by 21% in the changes between them, which met our mark. The first figure is 42% in RPBE, 52% in BEEF-vdW and 23% in r²SCAN+rVV10. For the face's state against the deepest, beside the enthalpy of segregation, in 15 cases (C, S, Si and H), rev-vdW-DF2 was off by a mean 0.29 eV (23% of their mean size), and by 56% in the changes between them, which missed our mark. The first figure is 25% in RPBE, 25% in BEEF-vdW and 30% in r²SCAN+rVV10. Those on a lattice site were off by 0.70 eV (50%) and 0.75 eV (79%), against measurements that we had marked beforehand as weak.", "In random samples, the differences between a case's states and tops moved by a mean 0.01 eV (1% of their mean size) and at most 0.10 eV, in 174 cases, with two more k-points each way in rev-vdW-DF2. Lone atoms' formation energies then moved by a mean 0.01 eV (1% of their mean size) and at most 0.14 eV, in 171 cases. The Bader charges' grid wasn't tested.", "Our DFT code, a second code with its own datasets, differed on the energies between states and tops by a mean 0.02 eV (1% of their mean size) and at most 0.14 eV, in 122 cases, and in r²SCAN+rVV10 by a mean 0.02 eV (1% of their mean size) and at most 0.15 eV, in 122 cases. It didn't repeat the formation energies.", "On lattice sites, a larger slab moved those differences in rev-vdW-DF2 by a mean 0.11 eV (13% of their mean size) and at most 0.53 eV, in 18 cases, and the formation energies by a mean 0.09 eV (5% of their mean size) and at most 0.59 eV, in 20 cases.", "Between the atoms, a larger slab moved those differences in rev-vdW-DF2 by a mean 0.08 eV (4% of their mean size) and at most 0.37 eV, in 9 cases, and the formation energies by a mean 0.05 eV (4% of their mean size) and at most 0.20 eV, in 9 cases.", "With three times the starts, on the same potential, 1 of 119 states and 1 of 15 tops were new or over 0.05 eV lower."], "sites": [{"site_under_the_outermost_atoms_Å": 1.0, "the_guest_lies": "in the site", "formation_energy_eV": {"rev-vdW-DF2": 2.14, "RPBE": 2.08, "BEEF-vdW": 2.17, "r²SCAN+rVV10": 2.32, "range": "0.24 eV, 11% of their mean size", "signs": "agree"}, "energy_over_that_at_4.7_Å_eV": {"rev-vdW-DF2": -1.28, "RPBE": -1.22, "BEEF-vdW": -1.28, "r²SCAN+rVV10": -1.3, "range": "0.08 eV, 6% of their mean size", "signs": "agree"}, "in_rev-vdW-DF2": {"move_off_the_site_Å": 0.32, "height_over_the_clean_face's_outermost_atoms_Å": -0.83, "nearest_neighbours_Å": {"Si": [2.49, 2.5, 2.51, 2.66, 2.79, 2.8, 2.85], "Ti": [2.98]}, "bader_charge_e": 0.14, "largest_move_of_a_film_atom_Å": 0.41, "it_and_its_neighbours_Å": "Zn 0.00 0.00 -0.83; Si 2.20 1.09 -0.47; Si -1.73 -1.80 -0.73; Si -1.75 1.65 -0.11; Si 2.22 -1.18 0.03; Si 0.49 0.83 -3.45; Si -1.14 -1.15 -3.11; Si 2.03 -1.26 -2.39; Ti 0.51 2.78 -1.76"}}, {"site_under_the_outermost_atoms_Å": 1.8, "the_guest_lies": "beside or over the vacancy, rather than in it", "formation_energy_eV": {"rev-vdW-DF2": 2.46, "RPBE": 2.38, "BEEF-vdW": 2.5, "r²SCAN+rVV10": 2.68, "range": "0.30 eV, 12% of their mean size", "signs": "agree"}, "energy_over_that_at_4.7_Å_eV": {"rev-vdW-DF2": -0.96, "RPBE": -0.92, "BEEF-vdW": -0.94, "r²SCAN+rVV10": -0.95, "range": "0.04 eV, 4% of their mean size", "signs": "agree"}, "in_rev-vdW-DF2": {"move_off_the_site_Å": 1.35, "height_over_the_clean_face's_outermost_atoms_Å": -0.41, "nearest_neighbours_Å": {"Si": [2.51, 2.51, 2.6, 2.89, 3.02], "Ti": [3.0]}, "bader_charge_e": 0.23, "largest_move_of_a_film_atom_Å": 0.38, "it_and_its_neighbours_Å": "Zn 0.00 0.00 -0.41; Si 1.54 -1.97 -0.64; Si -2.27 1.05 -0.59; Si 1.75 1.87 0.07; Si -2.53 -1.34 0.02; Ti -0.61 2.89 -0.94; Si 1.48 1.79 -2.33"}}, {"site_under_the_outermost_atoms_Å": 4.7, "the_guest_lies": "in the site", "formation_energy_eV": {"rev-vdW-DF2": 3.42, "RPBE": 3.31, "BEEF-vdW": 3.44, "r²SCAN+rVV10": 3.62, "range": "0.31 eV, 9% of their mean size", "signs": "agree"}, "in_rev-vdW-DF2": {"move_off_the_site_Å": 0.19, "height_over_the_clean_face's_outermost_atoms_Å": -4.86, "nearest_neighbours_Å": {"Si": [2.51, 2.63, 2.66, 2.69, 2.75, 2.76, 2.82, 2.83, 2.88]}, "bader_charge_e": 0.18, "largest_move_of_a_film_atom_Å": 0.17, "it_and_its_neighbours_Å": "Zn 0.00 0.00 -4.86; Si -0.79 -1.07 -6.99; Si -1.43 -2.14 -4.32; Si 2.45 0.86 -4.31; Si 0.20 2.03 -3.12; Si 0.93 0.92 -7.28; Si -1.51 2.00 -6.02; Si -2.19 0.99 -3.39; Si -0.55 -0.97 -2.26; Si 2.40 -1.13 -5.99"}}], "run_times": ["rev-vdW-DF2 single points on a crystal at several volumes in VASP, 3 runs (2 to 6 atoms): 471 to 784 s each on 16 vCPUs (AMD EPYC).", "RPBE single points on a crystal at several volumes in VASP, 3 runs (2 to 6 atoms): 47 to 281 s each on 16 vCPUs (AMD EPYC).", "BEEF-vdW single points on a crystal at several volumes in VASP, 3 runs (2 to 6 atoms): 263 to 917 s each on 16 vCPUs (AMD EPYC, Intel Xeon).", "r²SCAN+rVV10 single points on a crystal at several volumes in VASP, 3 runs (2 to 6 atoms): 160 to 1,004 s each on 16 vCPUs (AMD EPYC).", "a search with the learned potential PET-MAD, 4 runs (54 atoms): 49 to 60 s each on 16 vCPUs (AMD EPYC).", "rev-vdW-DF2 relaxation of a slab in VASP, with the learned potential PET-MAD choosing the steps, 5 runs (54 atoms): 421 to 862 s each on 16 vCPUs (AMD EPYC, Intel Xeon).", "rev-vdW-DF2 single point on a slab in VASP, with Bader's charges by critic2, 4 runs (54 atoms): 397 to 758 s each on 16 vCPUs (AMD EPYC, Intel Xeon).", "RPBE, BEEF-vdW and r²SCAN+rVV10 single points on a slab in VASP, 4 runs (54 atoms): 3,306 to 5,853 s each on 16 vCPUs (AMD EPYC).", "rev-vdW-DF2 test for spin in VASP, 4 runs (54 atoms): 676 to 1,102 s each on 16 vCPUs (AMD EPYC, Intel Xeon)."]}